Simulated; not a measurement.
{"material": "YCu₅ on AlGaN₂(0001)", "family": "contacts to nitride semiconductors", "design": {"semiconductor": "AlGaN2", "face": "(0001)", "contact": "YCu5"}, "name": "YCu₅ on AlGaN₂(0001)", "semiconductor": "AlGaN2", "semiconductor_face": "(0001)", "contact": "YCu5", "contact_structure": "relaxed from COD 2106139", "contact_space_group": "P6/mmm", "spin": "none, so any magnetic order is left out", "terminating_element": null, "segregated_element": null, "method": "Periodic cells of alternating semiconductor and contact, each with two interfaces and its own orientation of the contact, which takes the strain. The learned potential PET-MAD chose each cell's endings and arrangement. Our DFT code then relaxed all but the semiconductor's middle in r²SCAN (PAW, 480 eV). A barrier joins r²SCAN's Fermi level to the bulk's HSE06 band edges through the electrostatic potential in that middle, with spin–orbit coupling in the valence edge. It is the named face's, and the interface energy is the mean of that face's and the opposite one's. The interface energy is against the bulk semiconductor and the strained contact, whose strain energy is the learned potential's, at the chemical potentials given, which are in the middle of any range that is left free, and against the pure element for any added atoms. That with no reservoir has each cell at the potentials that favour it least, of those that the two crystals allow with the difference between the two mixed elements held as given. A relaxation has settled once its forces are under 0.12 eV/Å and the next step promises under 0.03 eV, or once they are under 0.35 eV/Å and two steps have gained under 0.03 eV.", "check_against_measurements": {"summary": "This method failed its comparison with measurements on such contacts. Against published electron barriers of 13 contacts on GaN and AlN, it was 1.16 eV off (root mean square), though studies of n-type and p-type layers differ by more than that among themselves. Within one study, the difference between two contacts was 1.00 eV off, which is worse than the 0.42 eV of predicting none. AlGaN₂, BN, most compounds and interface energies are unchecked. That comparison came before the search was made to favour stoichiometric faces, and a rerun of most of its cases was still worse than predicting none. The calculated gaps of GaN and AlN are 3.15 and 5.61 eV, against a measured 3.43 (Liu et al., MRS Proceedings) and 6.02 (Physical Review B 82, 075208, 2010). So these values are this method's, and aren't known to be a real contact's.", "properties": {}}, "notes": ["with one cell, the barrier is that of the arrangement found, and another search could give a different one", "across this face the ordered alloy is a stack of pure planes, and each face is tried with only three of its four endings, so which parent compound's layer the contact meets, and a surplus of up to a plane, needn't be a preference", "on this polar face the barrier is rough, as the potential's slope in the semiconductor's middle is followed in a straight line to the face", "every interface is clean and at 0 K; the search lets the outer 3 to 4 Å of each crystal mix, which for a reactive metal can take up most or all of the contact, as that may be only 11 Å thick", "the search is short and can miss the lowest arrangement, and the barriers have no image lowering or band bending", "the k-mesh is shifted to leave out the zone's centre, so states at a band's very edge aren't sampled; a negative barrier means that the Fermi level lies in the band, and its size is rough", "VASP supplied the band edges' small steps from the k-mesh to the true extrema, and the spin–orbit shift", "the two mixed elements' chemical potentials differ as the energies of formation of AlN and GaN do, or as nearly as the contact allows", "in choosing the cells, any more or less N than a stoichiometric face has was priced at whichever end of the semiconductor's range of chemical potentials favours it least", "AlGaN₂ is an ordered crystal, which stands for the alloy with equal parts", "the search could add or remove outer atoms, so the element that meets the contact needn't be the one that usually ends this face"], "electron_barrier_eV": 1.76, "hole_barrier_eV": 2.43, "hse06_band_gap_eV": 4.18, "interface_energy_J_per_m2": 0.66, "interface_energy_with_no_reservoir_J_per_m2": 1.09, "values_are": "means over the cells", "cells_without_a_result": 0, "barrier_standard_error_eV": 0.27, "barrier_standard_error_is": "from the 0.27 eV by which such a contact's cells usually scatter", "chemical_potentials_against_the_elements_eV": {"Al": -2.6, "Ga": -0.65, "N": -0.65, "Y": -0.6, "Cu": -0.12}, "cells": [{"contact_face": "(0001)", "contact_strains_percent": [-3.8, -3.8], "area_angstrom2": 60.0, "formula": "Al28Cu49Ga33N63Y13", "electron_barrier_eV": 1.76, "hole_barrier_eV": 2.43, "interface_energy_J_per_m2": 0.66, "rough_electron_barrier_at_the_opposite_face_eV": 1.46, "k_mesh": [4, 4, 1], "largest_force_eV_per_angstrom": 0.112, "relaxation_settled": true, "thickest_mixed_layer_angstrom": 0.0, "contact_atoms": 62, "contact_atoms_over_3.6_angstrom_from_the_semiconductors": 47, "structure_from_the_learned_potential": {"lattice_angstrom": [[-1.573, 8.172, 0.0], [-6.291, -5.448, 0.0], [2.311, 1.696, 37.967]], "species": ["Cu", "Cu", "Cu", "Cu", "Cu", "Cu", "Cu", "Cu", "Cu", "Y", "Y", "Cu", "Cu", "Cu", "Y", "N", "N", "N", "N", "N", "N", "N", "Ga", "Ga", "Ga", "Ga", "Ga", "Ga", "Ga", "N", "N", "N", "N", "N", "N", "N", "Al", "Al", "Al", "Al", "Al", "Al", "Al", "N", "N", "N", "N", "N", "N", "N", "Ga", "Ga", "Ga", "Ga", "Ga", "Ga", "Ga", "N", "N", "N", "N", "N", "N", "N", "Al", "Al", "Al", "Al", "Al", "Al", "Al", "N", "N", "N", "N", "N", "N", "N", "Ga", "Ga", "Ga", "Ga", "Ga", "Ga", "Ga", "N", "N", "N", "N", "N", "N", "N", "Al", "Al", "Al", "Al", "Al", "Al", "Al", "N", "N", "N", "N", "N", "N", "N", "Ga", "Ga", "Ga", "Ga", "Ga", "Ga", "Ga", "Al", "Al", "N", "N", "N", "N", "N", "N", "Al", "N", "Al", "Al", "Al", "Al", "Ga", "N", "N", "N", "N", "N", "Ga", "Ga", "N", "Ga", "Ga", "Y", "N", "Y", "Y", "Cu", "Cu", "Y", "Cu", "Cu", "Cu", "Cu", "Cu", "Cu", "Cu", "Cu", "Cu", "Cu", "Cu", "Cu", "Cu", "Cu", "Y", "Y", "Y", "Cu", "Cu", "Cu", "Cu", "Cu", "Cu", "Cu", "Cu", "Cu", "Cu", "Cu", "Cu", "Cu", "Cu", "Cu", "Y", "Y", "Y", "Cu", "Cu", "Cu", "Cu", "Cu", "Cu"], "cartesian_positions_angstrom": [[-4.316, 2.204, -14.593], [-6.677, 1.732, -14.492], [-2.766, 0.361, -14.442], [-5.88, -2.333, -14.437], [-1.963, 2.642, -14.434], [-3.512, -1.942, -14.425], [-2.758, 6.679, -14.367], [-5.895, 3.974, -14.381], [-1.136, 4.921, -14.339], [-0.359, 0.655, -12.614], [-3.573, 4.152, -12.404], [-2.694, -1.001, -12.374], [-4.646, -2.648, -12.394], [-0.811, 3.464, -12.367], [-4.984, 0.714, -12.241], [-4.684, 2.695, -10.734], [-3.196, -0.02, -10.645], [-1.539, 2.762, -10.615], [-3.189, 5.404, -10.541], [-0.029, 0.026, -10.493], [-6.249, 0.033, -10.515], [-4.721, -2.756, -10.465], [-3.095, 1.819, -9.935], [-1.591, -0.941, -9.881], [-1.548, 4.586, -9.872], [-6.31, 1.873, -9.85], [-6.307, -3.605, -9.791], [-4.72, -0.955, -9.788], [-4.755, 4.503, -9.784], [-3.138, 1.813, -7.966], [-1.582, -0.913, -7.923], [-1.57, 4.548, -7.914], [-6.283, 1.83, -7.912], [-6.299, -3.624, -7.867], [-4.723, 4.518, -7.87], [-4.711, -0.914, -7.868], [-3.136, 0.005, -7.32], [-3.142, 5.448, -7.316], [-6.291, 0.006, -7.316], [-1.582, 2.735, -7.317], [-0.009, -0.002, -7.318], [-4.706, 2.705, -7.307], [-4.721, -2.73, -7.279], [-4.718, -2.725, -5.411], [-6.293, 0.003, -5.436], [-3.143, 0.006, -5.438], [-4.714, 2.716, -5.432], [-0.002, -0.003, -5.437], [-1.581, 2.727, -5.436], [-3.147, 5.45, -5.436], [-6.298, -3.633, -4.754], [-1.574, 4.543, -4.754], [-4.717, -0.902, -4.754], [-6.293, 1.817, -4.753], [-1.574, -0.908, -4.754], [-3.144, 1.816, -4.748], [-4.715, 4.536, -4.752], [-6.291, -3.632, -2.798], [-1.573, 4.54, -2.798], [-4.718, -0.908, -2.798], [-6.291, 1.816, -2.798], [-1.573, -0.908, -2.798], [-3.145, 1.816, -2.798], [-4.718, 4.54, -2.798], [-4.718, -2.724, -2.226], [-6.291, 0.0, -2.226], [-3.145, 0.0, -2.226], [-4.718, 2.724, -2.226], [0.0, 0.0, -2.226], [-1.573, 2.724, -2.226], [-3.145, 5.448, -2.226], [-4.718, -2.724, -0.334], [-6.291, 0.0, -0.334], [-3.145, 0.0, -0.334], [-4.718, 2.724, -0.334], [0.0, 0.0, -0.334], [-1.573, 2.724, -0.334], [-3.145, 5.448, -0.334], [-6.291, -3.632, 0.334], [-1.573, 4.54, 0.334], [-4.718, -0.908, 0.334], [-6.291, 1.816, 0.334], [-1.573, -0.908, 0.334], [-3.145, 1.816, 0.334], [-4.718, 4.54, 0.334], [-6.291, -3.632, 2.3], [-1.573, 4.54, 2.3], [-4.718, -0.908, 2.3], [-6.291, 1.816, 2.3], [-1.573, -0.908, 2.3], [-3.145, 1.816, 2.3], [-4.718, 4.54, 2.3], [-4.718, -2.724, 2.872], [-6.291, 0.0, 2.872], [-3.145, 0.0, 2.872], [-4.718, 2.724, 2.872], [0.0, 0.0, 2.872], [-1.573, 2.724, 2.872], [-3.145, 5.448, 2.872], [-4.713, -2.721, 4.76], [-6.287, -0.004, 4.762], [-3.15, 0.003, 4.789], [-4.717, 2.729, 4.765], [-0.001, -0.002, 4.793], [-1.576, 2.724, 4.762], [-3.155, 5.45, 4.789], [-6.285, -3.611, 5.409], [-1.566, 4.539, 5.41], [-4.728, -0.918, 5.431], [-6.272, 1.804, 5.42], [-1.581, -0.906, 5.418], [-3.148, 1.83, 5.431], [-4.737, 4.534, 5.435], [-4.716, -2.715, 8.035], [-3.144, 5.353, 7.9], [-6.265, -3.592, 7.363], [-4.741, -0.922, 7.399], [-6.262, 1.795, 7.38], [-3.15, 1.835, 7.395], [-1.584, -0.912, 7.492], [-1.568, 4.529, 7.365], [-7.777, 2.784, 7.854], [-4.745, 4.529, 7.413], [-3.244, 0.051, 7.936], [-6.305, -0.014, 7.993], [-1.56, 2.723, 7.969], [-4.72, 2.718, 8.033], [-1.565, -0.884, 9.688], [-6.307, -5.347, 9.718], [-1.505, 2.772, 9.825], [-6.282, -0.073, 9.868], [-3.202, -0.057, 9.863], [-4.717, 2.764, 9.897], [-1.539, 4.518, 10.623], [-4.647, 4.527, 10.642], [-3.101, 5.428, 9.853], [-6.337, -3.629, 10.622], [-4.744, -0.923, 10.697], [-6.401, 1.816, 10.971], [-4.701, -2.75, 10.009], [-3.066, 1.854, 11.056], [-1.992, -1.284, 12.628], [-0.685, 1.159, 12.973], [-4.862, -0.141, 13.093], [-4.606, -3.032, 13.319], [-0.954, 3.871, 13.011], [-3.429, 4.096, 13.074], [-5.129, 2.333, 13.361], [-1.011, 6.17, 13.982], [-2.852, 1.581, 14.104], [-6.76, 2.928, 15.138], [-1.219, -0.196, 15.123], [-3.552, 5.678, 15.152], [-3.571, -0.708, 15.156], [-5.952, -1.123, 15.184], [-0.501, 2.074, 15.227], [-2.026, 3.886, 15.201], [-5.122, 1.111, 15.338], [-4.371, 3.442, 15.328], [-2.796, 1.6, 17.236], [-4.36, -2.936, 17.132], [-1.226, 6.143, 17.134], [-0.161, 0.693, 17.298], [-3.302, 4.336, 17.352], [-4.888, -0.243, 17.34], [-2.262, -1.122, 17.266], [-5.44, 2.515, 17.345], [-0.698, 3.428, 17.317], [-1.219, -0.219, 19.349], [-4.377, 3.415, 19.391], [-5.931, -1.129, 19.38], [-0.428, 2.048, 19.364], [-3.579, 5.7, 19.361], [-5.158, 1.142, 19.392], [-3.569, -0.671, 19.366], [-6.729, 2.956, 19.392], [-1.998, 3.872, 19.39], [-2.792, 1.615, 21.423], [-4.363, -2.946, 21.443], [-1.216, 6.131, 21.452], [-0.183, 0.674, 21.446], [-3.342, 4.364, 21.41], [-4.87, -0.211, 21.455], [-2.265, -1.108, 21.458], [-5.441, 2.482, 21.495], [-0.651, 3.398, 21.437]]}, "structure_relaxed_in_r2scan": {"lattice_angstrom": [[-1.573, 8.172, 0.0], [-6.291, -5.448, 0.0], [2.303, 1.716, 38.023]], "species": ["Cu", "Cu", "Cu", "Cu", "Cu", "Cu", "Cu", "Cu", "Cu", "Y", "Y", "Cu", "Cu", "Cu", "Y", "N", "N", "N", "N", "N", "N", "N", "Ga", "Ga", "Ga", "Ga", "Ga", "Ga", "Ga", "N", "N", "N", "N", "N", "N", "N", "Al", "Al", "Al", "Al", "Al", "Al", "Al", "N", "N", "N", "N", "N", "N", "N", "Ga", "Ga", "Ga", "Ga", "Ga", "Ga", "Ga", "N", "N", "N", "N", "N", "N", "N", "Al", "Al", "Al", "Al", "Al", "Al", "Al", "N", "N", "N", "N", "N", "N", "N", "Ga", "Ga", "Ga", "Ga", "Ga", "Ga", "Ga", "N", "N", "N", "N", "N", "N", "N", "Al", "Al", "Al", "Al", "Al", "Al", "Al", "N", "N", "N", "N", "N", "N", "N", "Ga", "Ga", "Ga", "Ga", "Ga", "Ga", "Ga", "Al", "Al", "N", "N", "N", "N", "N", "N", "Al", "N", "Al", "Al", "Al", "Al", "Ga", "N", "N", "N", "N", "N", "Ga", "Ga", "N", "Ga", "Ga", "Y", "N", "Y", "Y", "Cu", "Cu", "Y", "Cu", "Cu", "Cu", "Cu", "Cu", "Cu", "Cu", "Cu", "Cu", "Cu", "Cu", "Cu", "Cu", "Cu", "Y", "Y", "Y", "Cu", "Cu", "Cu", "Cu", "Cu", "Cu", "Cu", "Cu", "Cu", "Cu", "Cu", "Cu", "Cu", "Cu", "Cu", "Y", "Y", "Y", "Cu", "Cu", "Cu", "Cu", "Cu", "Cu"], "cartesian_positions_angstrom": [[-4.334, 2.187, -14.592], [-6.702, 1.719, -14.502], [-2.783, 0.345, -14.446], [-5.912, -2.353, -14.435], [-1.992, 2.63, -14.44], [-3.533, -1.951, -14.418], [-2.782, 6.663, -14.365], [-5.909, 3.963, -14.387], [-1.17, 4.895, -14.33], [-0.367, 0.635, -12.636], [-3.627, 4.137, -12.402], [-2.734, -0.988, -12.361], [-4.682, -2.642, -12.377], [-0.869, 3.423, -12.36], [-5.106, 0.575, -12.34], [-4.688, 2.71, -10.675], [-3.192, -0.026, -10.606], [-1.547, 2.759, -10.577], [-3.192, 5.398, -10.519], [-0.028, 0.026, -10.497], [-6.248, 0.036, -10.481], [-4.721, -2.748, -10.431], [-3.116, 1.812, -9.941], [-1.589, -0.941, -9.888], [-1.554, 4.584, -9.874], [-6.296, 1.88, -9.863], [-6.311, -3.607, -9.798], [-4.712, -0.944, -9.781], [-4.754, 4.505, -9.771], [-3.14, 1.811, -7.94], [-1.58, -0.913, -7.908], [-1.572, 4.548, -7.895], [-6.285, 1.83, -7.897], [-6.301, -3.627, -7.853], [-4.724, 4.521, -7.845], [-4.712, -0.911, -7.845], [-3.135, 0.006, -7.322], [-3.142, 5.449, -7.32], [-6.294, 0.008, -7.323], [-1.585, 2.733, -7.323], [-0.007, -0.003, -7.324], [-4.707, 2.704, -7.311], [-4.724, -2.729, -7.284], [-4.72, -2.726, -5.404], [-6.293, 0.003, -5.428], [-3.142, 0.004, -5.428], [-4.715, 2.716, -5.423], [-0.002, -0.003, -5.429], [-1.58, 2.727, -5.429], [-3.146, 5.449, -5.427], [-6.298, -3.634, -4.76], [-1.573, 4.542, -4.761], [-4.718, -0.903, -4.761], [-6.293, 1.816, -4.759], [-1.574, -0.909, -4.759], [-3.144, 1.815, -4.754], [-4.715, 4.536, -4.758], [-6.291, -3.632, -2.798], [-1.573, 4.54, -2.798], [-4.718, -0.908, -2.798], [-6.291, 1.816, -2.798], [-1.573, -0.908, -2.798], [-3.145, 1.816, -2.798], [-4.718, 4.54, -2.798], [-4.718, -2.724, -2.226], [-6.291, 0.0, -2.226], [-3.145, 0.0, -2.226], [-4.718, 2.724, -2.226], [0.0, 0.0, -2.226], [-1.573, 2.724, -2.226], [-3.145, 5.448, -2.226], [-4.718, -2.724, -0.334], [-6.291, 0.0, -0.334], [-3.145, 0.0, -0.334], [-4.718, 2.724, -0.334], [0.0, 0.0, -0.334], [-1.573, 2.724, -0.334], [-3.145, 5.448, -0.334], [-6.291, -3.632, 0.334], [-1.573, 4.54, 0.334], [-4.718, -0.908, 0.334], [-6.291, 1.816, 0.334], [-1.573, -0.908, 0.334], [-3.145, 1.816, 0.334], [-4.718, 4.54, 0.334], [-6.291, -3.632, 2.3], [-1.573, 4.54, 2.3], [-4.718, -0.908, 2.3], [-6.291, 1.816, 2.3], [-1.573, -0.908, 2.3], [-3.145, 1.816, 2.3], [-4.718, 4.54, 2.3], [-4.718, -2.724, 2.872], [-6.291, 0.0, 2.872], [-3.145, 0.0, 2.872], [-4.718, 2.724, 2.872], [0.0, 0.0, 2.872], [-1.573, 2.724, 2.872], [-3.145, 5.448, 2.872], [-4.711, -2.721, 4.752], [-6.287, -0.004, 4.756], [-3.148, 0.002, 4.776], [-4.716, 2.727, 4.758], [-0.001, -0.004, 4.779], [-1.576, 2.725, 4.755], [-3.152, 5.451, 4.775], [-6.285, -3.613, 5.413], [-1.567, 4.54, 5.421], [-4.725, -0.917, 5.438], [-6.272, 1.805, 5.43], [-1.581, -0.908, 5.433], [-3.147, 1.828, 5.439], [-4.731, 4.534, 5.442], [-4.715, -2.718, 8.043], [-3.144, 5.371, 7.923], [-6.265, -3.593, 7.351], [-4.739, -0.921, 7.392], [-6.264, 1.797, 7.38], [-3.147, 1.833, 7.393], [-1.583, -0.912, 7.45], [-1.568, 4.532, 7.367], [-7.796, 2.778, 7.86], [-4.739, 4.532, 7.402], [-3.227, 0.038, 7.945], [-6.3, -0.017, 8.009], [-1.554, 2.723, 7.981], [-4.717, 2.725, 8.044], [-1.562, -0.872, 9.799], [-6.311, -5.334, 9.706], [-1.495, 2.768, 9.83], [-6.282, -0.076, 9.879], [-3.21, -0.051, 9.851], [-4.713, 2.779, 9.902], [-1.546, 4.514, 10.652], [-4.656, 4.548, 10.688], [-3.103, 5.433, 9.85], [-6.319, -3.617, 10.651], [-4.74, -0.94, 10.718], [-6.412, 1.827, 10.96], [-4.697, -2.748, 9.975], [-3.065, 1.856, 11.051], [-2.046, -1.278, 12.731], [-0.678, 1.136, 12.994], [-4.86, -0.15, 13.112], [-4.614, -3.048, 13.394], [-0.958, 3.872, 13.029], [-3.459, 4.09, 13.071], [-5.159, 2.31, 13.377], [-1.022, 6.188, 14.021], [-2.87, 1.575, 14.116], [-6.77, 2.932, 15.191], [-1.228, -0.198, 15.176], [-3.567, 5.671, 15.218], [-3.588, -0.72, 15.214], [-5.97, -1.125, 15.22], [-0.518, 2.073, 15.257], [-2.046, 3.881, 15.23], [-5.138, 1.102, 15.373], [-4.386, 3.438, 15.346], [-2.811, 1.584, 17.271], [-4.377, -2.947, 17.214], [-1.236, 6.131, 17.185], [-0.175, 0.683, 17.342], [-3.315, 4.318, 17.394], [-4.899, -0.252, 17.386], [-2.272, -1.129, 17.316], [-5.451, 2.509, 17.366], [-0.716, 3.414, 17.342], [-1.234, -0.224, 19.4], [-4.39, 3.401, 19.428], [-5.949, -1.138, 19.416], [-0.445, 2.043, 19.406], [-3.591, 5.693, 19.405], [-5.174, 1.141, 19.429], [-3.582, -0.675, 19.41], [-6.741, 2.95, 19.426], [-2.013, 3.859, 19.425], [-2.814, 1.601, 21.444], [-4.383, -2.943, 21.428], [-1.242, 6.132, 21.438], [-0.196, 0.674, 21.501], [-3.364, 4.351, 21.457], [-4.895, -0.213, 21.5], [-2.285, -1.113, 21.526], [-5.459, 2.48, 21.548], [-0.68, 3.393, 21.49]]}}], "notes_on_the_results": {"notes": ["the search could add or remove atoms at the chemical potentials given, as if from a reservoir, and the interface energy includes what that gained; had the two crystals been their only source, with pure elements left over or the alloy's proportions shifted, the same cells would give 1.09 J/m², or less if those elements reacted in turn"]}, "run_times": ["structure search with the learned potential PET-MAD (186 atoms): 665 s on 16 vCPUs (Intel Xeon).", "r²SCAN relaxation in our DFT code (186 atoms): 298 s on 16 vCPUs (AMD EPYC).", "r²SCAN single point in our DFT code (186 atoms): 1,300 s on 16 vCPUs (AMD EPYC)."]}